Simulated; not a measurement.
{"formula": "InP", "space_group": "F-43m", "property": "point defect", "of": {"defect": "W on In's site"}, "method": {"name": "r²SCAN+rVV10 supercell at one k-point, searched from several starting structures in PBEsol, corrected for its size, and set against HSE06's band edges, with the energies of the states that are stable or nearly so from a larger supercell of 128 atoms", "program": "VASP 6.6.1, with our DFT code for the band edges and the permittivity, and pydefect 0.10.1 for the correction", "known_error": "Twenty-nine levels of Ti to Cu, nearly all in tetrahedral semiconductors, were 0.2 eV from measured ones on average, but both in gaps of over 3.5 eV were 0.8 too high; formation energies were 0.5 eV off for Schottky and Frenkel pairs, nearly all in halides, and a like calculation of neutral oxygen vacancies was 0.8 eV off; those tests had no larger supercell and no 4d or 5d guest."}, "notes": ["Charges from +3 to −3 were calculated, in a supercell of 54 atoms whose images lie 12.5 Å apart. There, at one mean-value k-point, away from Γ, VASP relaxed 29 defect structures with PBEsol, and then, with r²SCAN+rVV10, the best at each charge that the defect held. A relaxation stops, often at its first step in the second functional, once it is predicted to gain under 4 meV more in the first or 8 meV in the second, and that gain is counted. One that runs out of steps may have up to 50 meV left. The size correction (after Kumagai and Oba) uses a static permittivity of 12.5.", "Spin–orbit coupling is left out, though it is strong in the 5d shell of W, so any level or spin that involves that shell is less sure."], "caution": "Some of these results are doubtful; see the notes after them.", "values": {"host_band_gap_eV": 1.42, "stable_charges": [2, 1, 0], "transition_levels": [{"charges": "+2/+1", "above_valence_band_eV": 0.02, "below_conduction_band_eV": 1.39}, {"charges": "+1/0", "above_valence_band_eV": 1.14, "below_conduction_band_eV": 0.28}], "formation_energy_with_fermi_level_at_valence_band_top_eV": {"+3": 1.98, "+2": 1.84, "+1": 1.86, "0": 3.0, "-1": 4.47, "-2": 6.52}, "formation_energy_with_fermi_level_in_mid_gap_eV": 2.57, "growth_for_these_energies": {"favours_the_defect": "most", "chemical_potentials_from_elements_at_0_K_eV": {"W": -0.49, "In": -0.32}, "in_equilibrium_with": ["solid WP (structure by analogy)"]}, "unpaired_electrons": {"+2": 1, "+1": 2, "0": null}, "capture_of_a_carrier": {"charge_before": 0, "captures": "hole", "zero_phonon_line_eV": 1.14, "relaxation_energy_eV": 0.1, "mean_phonon_energy_meV": null, "huang_rhys_factor": null, "classical_barrier_to_nonradiative_capture_eV": null, "emission_peak_if_radiative_eV": 1.04, "emission_width_at_300_K_eV": 0.17}}, "structure": {"cell": {"a": 5.886}, "sites": [["In", "4a", 0, 0, 0], ["P", "4c", 0.25, 0.25, 0.25]], "relaxed_in": "r²SCAN+rVV10", "starting_structure": "a measured one from the Crystallography Open Database"}, "ground_state": {"method": "r²SCAN+rVV10", "program": "our DFT code", "energy_above_hull_meV_per_atom": 0, "magnetic_order": "none"}, "notes_on_the_results": {"notes": ["Aligned by the mean electrostatic potential, HSE06's valence-band top lies 0.23 eV below r²SCAN+rVV10's, and its conduction-band bottom 0.12 eV above r²SCAN+rVV10's, whose gap is 1.06 eV with the supercell's settings. Unless it is said below, a deep level stays put while those edges move, so its depth changes by that edge's shift.", "With r²SCAN+rVV10, VASP also relaxed the states that are stable or nearly so in a larger supercell, of 128 atoms whose images lie 16.6 Å apart, and corrected them likewise. That changed their energies by −0.10 eV at +3, −0.04 eV at +2, −0.02 eV at +1, +0.01 eV at 0 and +0.01 eV at −1. The results include those changes, while the structures, the relaxation that follows a capture and any other state's energy are the first cell's. Counting from the valence-band top, the first cell alone gave (+2/+1) at 0.01 eV; (+1/0) at 1.11 eV.", "No negative state was found to be stable in the gap (though the crossing (0/−1) lies only 0.06 eV inside the conduction band).", "At a charge of +2, with one unpaired electron and 75% of the atoms' spin on one W, it has 4 P at 2.34 to 2.37 Å, where In had 4 P at 2.55 Å. At a charge of +1, with two unpaired electrons and 77% of the atoms' spin on one W, it has 4 P at 2.38 Å, where In had 4 P at 2.55 Å. At a charge of 0, with one unpaired electron and 76% of the atoms' spin on one W, it has 4 P at 2.37 Å, where In had 4 P at 2.55 Å.", "At a charge of 0 the defect can capture a hole from the valence-band top, which frees 1.14 eV. The atoms then move, by 1.5 amu^½ Å in mass-weighted distance, and give 0.10 eV to phonons, so the emission peaks at 1.04 eV. Of that relaxation, 0.05 eV is the correction for the cell's size, mostly for the ions' polarisation beyond it. The motion and its forces are only those within the cell. They relax too little within the cell for the phonons' energy to be told from noise, but by a classical estimate the band is 0.17 eV wide at half its height at 300 K. As it came, that energy is 24 meV, for a Huang–Rhys factor of 4.2, which is only for information. The two states' parabolas cross 2.7 eV up, which is the classical barrier to capture without light. Any error in HSE06's gap passes into these energies. This isn't the light of a transition within W's own d or f shells, which wasn't calculated. With so little relaxation the barrier can't be told from noise either. In our tests in GaN, this method's emission peaks were 0.15 to 0.9 eV too low.", "Where W has a partly filled d or f shell, its levels are less sure, since r²SCAN misplaces such a shell. The spin isn't settled, since in the first supercell, with three unpaired electrons the charge of 0 lies only about 0.09 eV higher than with one. That near the valence-band top, and at so high a charge, (+2/+1) may not lie in the gap at all, given the error of the correction for the cell's size.", "With the Fermi level at the valence-band top, the formation energy is 8.91 eV at a charge of −3. By these runs that charge is never stable, and in a larger cell the defect may not keep it.", "At a charge of +3, where it isn't stable, the last carriers may be the band's own, which only so small a cell holds near the defect. The level (+2/+1) lies inside r²SCAN's own valence band, and would leave the gap if it moved with that edge to HSE06's. Each charge's spin was chosen at a k-point that splits degenerate levels, and in PBEsol unless another came close there, so a higher one may be the true one. Only the nearest neighbours are listed, so longer bonds may be left out.", "The functionals r²SCAN+rVV10, HSE06 and DD-RSH-CAM agree that this defect can turn positive (a donor level), but not on its charges: in r²SCAN+rVV10 it is stable at a charge of +2, +1 and 0; in HSE06 and DD-RSH-CAM at +1 and 0. A level counts here however deep it is, and needn't dope the crystal. The one level that can be compared is (+1/0): r²SCAN+rVV10, HSE06 and DD-RSH-CAM put it 80%, 83% and 86% of the way up their gaps, and differ by 6% of the gap. These results aren't independent: each hybrid starts from r²SCAN+rVV10's structures and spins and tries no other charge, and r²SCAN+rVV10 takes HSE06's band edges.", "Across a series of dopants on In's site in this crystal, r²SCAN+rVV10, HSE06 and DD-RSH-CAM mostly agree on the trend of the levels that all three give as values. Among 12 dopants, 31 pairs of those levels have the same charges and lie at least 5% of the gap apart in some functional, and all three put 28 of these pairs in the same order. That leaves out any level that one of them doesn't settle, on which they may agree less. On whether a dopant can turn positive, negative, both or neither anywhere in the gap, they agree for 19 of the 21 whose stable charges all three give.", "The remaining notes are on the crystal's structure and ground state.", "At its size, the gap in r²SCAN+rVV10 is typically 20 to 40% too narrow, by our tests, and can be under half the real one."]}, "run_times": {"this_property": ["Our DFT code, r²SCAN single point, 2 runs (2 atoms): 2 s (6×6×6 k-mesh) and 3 s (9×9×9 k-mesh) on 4 vCPUs (Intel Xeon).", "Our DFT code, r²SCAN single point with band energies, 3 runs (2 atoms): from 4 s (7×7×7 k-mesh, bands at 4 k-points) to 7 s (6×6×6 k-mesh, bands at 45 k-points) on 4 vCPUs, summing to 17 s.", "Our DFT code, HSE06 single point with band energies (2 atoms, 7×7×7 k-mesh, bands at 2 k-points): 11 s on 16 vCPUs (AMD EPYC).", "Our DFT code, r²SCAN DFPT Γ-point phonons, permittivity and Born charges with their ground state (2 atoms, 432 k-points, 2,000-point k-mesh for the density and further k-points of its own for the field's response): 14 s on 4 vCPUs (AMD EPYC).", "pydefect, finite-size charge corrections, 40 runs: 2 to 3 s each on 4 vCPUs (AMD EPYC), summing to 98 s.", "Its runs, timed or not, include those on the perfect crystal, and any on an element, but not those behind its hull of competing phases."]}}